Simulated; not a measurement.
{"formula": "K3AlF6", "space_group": "I4/m", "property": "spin–orbit splittings at the band edges", "method": {"name": "r²SCAN with spin–orbit coupling", "program": "dft", "known_error": "In our tests on 11 semiconductors with no atom heavier than tellurium, r²SCAN's split-off energies were typically 5% under the measured ones (in Carrier and Wei, arXiv:cond-mat/0403409), while its gaps are usually too narrow, and its spin splittings have had only one test against measurement (Sakano et al., arXiv:1205.3005)."}, "notes": ["The bands, and so the gap, were made self-consistent with spin–orbit coupling, with no atom moved.", "The crystal has an inversion, which with time reversal keeps every level twofold, so no band's spins are split.", "The remaining notes are on the crystal's structure and ground state.", "The gap of a halide in r²SCAN is typically 25 to 35% too narrow, by our tests."], "values": {"r²SCAN_gap_without_the_coupling_eV": 7.6, "r²SCAN_gap_with_the_coupling_eV": 7.59, "valence_top_at": "Γ", "conduction_bottom_at": "Γ", "valence_spin_splitting_meV": 0, "valence_spin_splitting_coefficient_α_eV_Å": 0, "conduction_spin_splitting_meV": 0, "conduction_spin_splitting_coefficient_α_eV_Å": 0}, "structure": {"cell": {"a": 13.263, "c": 8.573}, "sites": [["K", "2a", 0, 0, 0], ["K", "4d", 0, 0.5, 0.25], ["K", "8h", 0.2373, 0.4108, 0], ["K", "16i", 0.1044, 0.2172, 0.228], ["Al", "2b", 0, 0, 0.5], ["Al", "8h", 0.0925, 0.696, 0], ["F", "4e", 0, 0, 0.2908], ["F", "8h", 0.0364, 0.3529, 0], ["F", "8h", 0.0405, 0.8208, 0], ["F", "8h", 0.1416, 0.571, 0], ["F", "8h", 0.2195, 0.7495, 0], ["F", "8h", 0.3763, 0.5619, 0], ["F", "16i", 0.0938, 0.6976, 0.2125]], "relaxed_in": "r²SCAN", "starting_structure": "a calculated one from the Materials Project"}, "ground_state": {"method": "r²SCAN", "program": "dft", "energy_above_hull_meV_per_atom": 0, "magnetic_order": "none"}, "notes_on_the_results": {"notes": ["Without the coupling, neither edge is a threefold level that lies clear of the other bands, so no split-off energy is given."]}, "run_times": {"this_property": ["r²SCAN+SOC single point with band energies (50 atoms, 3×3×3 k-mesh, with a search for the band edges over many further k-points): 25 s on 16 vCPUs (AMD EPYC)."]}}